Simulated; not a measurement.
{"series": "Loss of a proton from Mo(VI) with n × malonate, at a net charge of 0", "what_changes": "the number of ligands, n", "about": "These values are gathered from the members' own records, and the series may have further members that aren't given here. A pair of members is compared in the methods that have both. The methods disagree on it if two put it in opposite orders, each by more than any stated margin, and it's otherwise too close to tell if one is within that margin. Signs are counted likewise. A percentage is null where the mean size is within the margin. Agreement between methods doesn't show that they're right.", "quantities": [{"quantity": "pKa, with 12 outer waters", "methods_and_checks": ["Single points in def2-TZVPD and SMD water, with any CCSD(T) in a local approximation (DLPNO) and near its basis limit, on B3LYP-D4's structures and vibrations of the lowest forms that a learned potential proposed, at 25 °C. Any CCSD(T) has ωB97M-V's outer waters. All methods share their arrangements, which scatter by about 6 kJ/mol a solute, so small differences between members may be chance. Against 183 pKa values of complexes and oxoacids that were measured, or follow from measured constants, ωB97M-V's values with 12 outer waters were 1.6 powers of ten off on average (26% of their mean size), with a mean error of −0.3. The other methods' average misses were: PBE0-D3(BJ) 2.2, r²SCAN-D4 2.6, CCSD(T) 2.1 (on 81). Between like-charged cases that differ only in the ion or the ligand, the 1548 changes were off by 55% of their measured mean size, and 90% of the 1221 of a power of ten or more had the right sign. Within one oxidation state, the 563 changes were off by 80% of their measured mean size, and 85% of the 362 of a power of ten or more had the right sign. The check of ωB97M-V, whose marks were 2 powers of ten, 50% and 85%, was missed. ", {"for": ["n = 1"], "about": "The local approximation can err more for a metal's oxo ions than for other species. On seven such reactions it was within 0.04 eV of canonical CCSD(T) for four, and off by 1.0, 2.2 and 2.3 powers of ten for the rest, the last being for HMnO₄'s pKa with no outer waters, which it puts at −2.0 against the canonical −4.3 (about 50% off)."}], "members": [{"member": "n = 1", "note": "[MoO₂(C₃H₃O₄)(OH)(H₂O)] ⇌ [MoO₂(C₃H₂O₄)(OH)(H₂O)]⁻ + H⁺.", "ωB97M-V": -0.4, "PBE0-D3(BJ)": 0.4, "r²SCAN-D4": 0.1, "CCSD(T)": 0.7}, {"member": "n = 2", "note": "[MoO₂(C₃H₃O₄)₂(H₂O)] ⇌ [MoO₂(C₃H₂O₄)(C₃H₃O₄)(H₂O)]⁻ + H⁺. Its record lists a doubt.", "ωB97M-V": 3.4, "PBE0-D3(BJ)": 1.5, "r²SCAN-D4": 2.4}], "agreement": {"margin": 0.5, "all methods": {"on_each_member's_sign": {"agree": 1, "disagree": 0, "too_close_to_tell": 1}, "on_each_pair's_order": {"agree": 1, "disagree": 0}}, "PBE0-D3(BJ) against ωB97M-V": {"on_each_member's_sign": {"agree": 1, "disagree": 0, "too_close_to_tell": 1}, "on_each_pair's_order": {"agree": 1, "disagree": 0}, "mean_difference": -0.55, "mean_absolute_difference_as_percent_of_the_mean_size": 71.1, "mean_absolute_difference_in_changes_between_members_as_percent_of_their_mean_size": 71.1}, "r²SCAN-D4 against ωB97M-V": {"on_each_member's_sign": {"agree": 1, "disagree": 0, "too_close_to_tell": 1}, "on_each_pair's_order": {"agree": 1, "disagree": 0}, "mean_difference": -0.25, "mean_absolute_difference_as_percent_of_the_mean_size": 39.5, "mean_absolute_difference_in_changes_between_members_as_percent_of_their_mean_size": 39.5}}}, {"quantity": "pKa, with no outer waters", "methods_and_checks": ["Single points in def2-TZVPD and SMD water, with any CCSD(T) in a local approximation (DLPNO) and near its basis limit, on B3LYP-D4's structures and vibrations of the lowest forms that a learned potential proposed, at 25 °C. Each species' form was chosen by ωB97M-V, allowing for outer waters, and so needn't be its lowest without them, or in another method. Against 184 pKa values of complexes and oxoacids that were measured, or follow from measured constants, ωB97M-V's values with no outer waters were 3.7 powers of ten off on average (61% of their mean size), with a mean error of −1.6. The other methods' average misses were: PBE0-D3(BJ) 3.7, r²SCAN-D4 3.6, LC-ωPBE-D3(BJ) 3.8, CCSD(T) 4.3 (on 98). Between like-charged cases that differ only in the ion or the ligand, the 1583 changes were off by 91% of their measured mean size, and 87% of the 1256 of a power of ten or more had the right sign. Within one oxidation state, the 564 changes were off by 118% of their measured mean size, and 85% of the 363 of a power of ten or more had the right sign. The check of ωB97M-V, whose marks were 2 powers of ten, 50% and 85%, was missed. ", {"for": ["n = 1"], "about": "The local approximation can err more for a metal's oxo ions than for other species. On seven such reactions it was within 0.04 eV of canonical CCSD(T) for four, and off by 1.0, 2.2 and 2.3 powers of ten for the rest, the last being for HMnO₄'s pKa with no outer waters, which it puts at −2.0 against the canonical −4.3 (about 50% off)."}], "members": [{"member": "n = 1", "note": "[MoO₂(C₃H₃O₄)(OH)(H₂O)] ⇌ [MoO₂(C₃H₂O₄)(OH)(H₂O)]⁻ + H⁺.", "ωB97M-V": -3.3, "PBE0-D3(BJ)": -1.5, "r²SCAN-D4": -2.5, "LC-ωPBE-D3(BJ)": -1.4, "CCSD(T)": -0.6}, {"member": "n = 2", "note": "[MoO₂(C₃H₃O₄)₂(H₂O)] ⇌ [MoO₂(C₃H₂O₄)(C₃H₃O₄)(H₂O)]⁻ + H⁺. Its record lists a doubt.", "ωB97M-V": -4.3, "PBE0-D3(BJ)": -3.1, "r²SCAN-D4": -4.3, "LC-ωPBE-D3(BJ)": -2.4}], "agreement": {"margin": 0.5, "all methods": {"on_each_member's_sign": {"agree": 2, "disagree": 0}, "on_each_pair's_order": {"agree": 1, "disagree": 0}}, "PBE0-D3(BJ) against ωB97M-V": {"on_each_member's_sign": {"agree": 2, "disagree": 0}, "on_each_pair's_order": {"agree": 1, "disagree": 0}, "mean_difference": 1.5, "mean_absolute_difference_as_percent_of_the_mean_size": 39.5, "mean_absolute_difference_in_changes_between_members_as_percent_of_their_mean_size": 60.0}, "r²SCAN-D4 against ωB97M-V": {"on_each_member's_sign": {"agree": 2, "disagree": 0}, "on_each_pair's_order": {"agree": 1, "disagree": 0}, "mean_difference": 0.4, "mean_absolute_difference_as_percent_of_the_mean_size": 10.5, "mean_absolute_difference_in_changes_between_members_as_percent_of_their_mean_size": 80.0}, "LC-ωPBE-D3(BJ) against ωB97M-V": {"on_each_member's_sign": {"agree": 2, "disagree": 0}, "on_each_pair's_order": {"agree": 1, "disagree": 0}, "mean_difference": 1.9, "mean_absolute_difference_as_percent_of_the_mean_size": 50.0, "mean_absolute_difference_in_changes_between_members_as_percent_of_their_mean_size": 0.0}}}]}